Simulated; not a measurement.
{"formula": "AuPF6", "space_group": "Fm-3m", "property": "effective masses", "method": {"name": "r²SCAN without spin–orbit coupling or phonons, as the bare bands' conductivity masses, averaged over each edge's carriers at 300 K", "program": "The DFT code and BoltzTraP2 26.3.1", "known_error": "We have no test on bands as narrow as its holes', whose masses depend strongly on the functional, and whose real carriers often hop as small polarons, while in our tests the electrons' masses of 12 semiconductors were 8% off HSE06's."}, "notes": ["The distance to the next band is the least at one k-point, among the states within 0.1 eV of the edge.", "Spin–orbit coupling on its heavy atoms can change the masses markedly.", "The remaining notes are on the crystal's structure and ground state.", "In our tests on compounds of Rh, Ir, Pd, Pt or Au with oxygen or a halogen, the gap in r²SCAN was typically 30 to 50% narrower than HSE06's, which may itself be too wide.", "With spin–orbit coupling a gap in r²SCAN is usually too narrow, so it needn't be nearer the real one than the gap without."], "values": {"electron_mass_mₑ": 0.74, "electron_density_of_states_mass_mₑ": 0.73, "effective_density_of_conduction_states_at_300_K_per_cm3": 1.6e+19, "conduction_bottom_at": "Γ", "distance_to_the_next_conduction_band_eV": "over 5", "hole_mass_mₑ": 6.9, "hole_density_of_states_mass_mₑ": 21, "effective_density_of_valence_states_at_300_K_per_cm3": 2.5e+21, "valence_top_at": "X", "distance_to_the_next_valence_band_eV": 0.0}, "structure": {"cell": {"a": 8.264}, "sites": [["Au", "4a", 0, 0, 0], ["P", "4b", 0.5, 0.5, 0.5], ["F", "24e", 0.3042, 0, 0]], "relaxed_in": "r²SCAN", "starting_structure": "a calculated one from the Alexandria database"}, "ground_state": {"method": "r²SCAN", "program": "dft", "energy_above_hull_meV_per_atom": 159, "magnetic_order": "none"}, "notes_on_the_results": {"notes": ["Electrons, whose edge lies at Γ: 0.74 mₑ in all directions. Their density-of-states mass, with all bands and valleys, is 0.73 mₑ. At the edge's own wavevector, the next band lies 6.60 eV higher. Among the states within 0.1 eV of the edge, that vertical distance falls to about 6.27 eV.", "The valence band comes within 0.02 eV of its top at Γ too."]}, "run_times": {"this_property": ["r²SCAN single point with band energies, 4 runs (8 atoms, 4×4×4 k-mesh): from 5 s (bands at 1 k-point) to 9 s (bands at 114 k-points) on 4 vCPUs (Intel Xeon), summing to 29 s.", "r²SCAN single point with band energies, 2 runs (8 atoms, 4×4×4 k-mesh, bands at 320 k-points): 9 to 10 s each on 16 vCPUs (Intel Xeon).", "BoltzTraP2, band interpolation and Boltzmann transport (8 atoms, 3 bands, 151 irreducible k-points): 3 s on 4 vCPUs (AMD EPYC).", "Together these used 7.2 vCPU-minutes."]}}